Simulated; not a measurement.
{"material": "amorphous Si₀.₈Ga₀.₂O₁.₆₃N₀.₁₈ on GaSb", "family": "amorphous insulators on silicon, germanium and other cubic channels", "design": {"channel": "GaSb", "host": "Si", "guest": "Ga", "share": 0.2, "nitrogen": 0.1}, "what": "one periodic stack of amorphous Si₀.₈Ga₀.₂O₁.₆₃N₀.₁₈ and GaSb(001), with two interfaces", "formula": "Ga61N13O116Sb40Si52", "method": "A stack is periodic, with two abrupt interfaces on GaSb(001), and has no native oxide, interlayer, hydrogen or fixed charge. Both of the channel's faces end in Ga. The insulator has just enough extra anions to take the electrons of the faces' cut bonds. The insulator was melted and quenched between the faces by the learned potential PET-MAD, with every mass set to 25 u, under restraints that keep the channel whole, its back bonds free of anions, the anions apart and the film unpolarised. Then r²SCAN relaxed it for up to about eight steps at one k-point, with the channel's inner planes held, and lined up the two sides by the potentials at their atoms. The insulator's edges are medians over 6 cells of the glass alone, which PET-MAD quenched and r²SCAN relaxed. They are from PBE0 with 1/ε∞ of exact exchange, in one snapshot of PET-MAD's zero-point and 300 K vibrations. The channel's edges are HSE06's at r²SCAN's lattice, with the valence edge raised as spin–orbit coupling raises r²SCAN's. The code is our DFT code, but for the channel's lattice and spin–orbit shift and the glass's ε∞, which are VASP's.", "check_against_measurements": {"summary": "This method failed its check, against internal photoemission from one group on 12 channels and photoemission from seven groups on silicon. Between channels, a change in the insulator's conduction edge over the channel's valence edge was 0.68 eV off (root mean square), where 0.5 was allowed and predicting no change gives 0.70. A change of insulator was 0.69 eV off for electrons, against 0.64, and 0.87 for holes, against 0.92. Without silica, both were about twice as far off as predicting no change. Against internal photoemission, the conduction edges of insulators other than silica lay 0.5 eV too low on silicon, on average, and 0.5 eV too high on germanium. Barriers for holes were 0.7 eV too high on average, and Al₂O₃'s and HfO₂'s on silicon 0.9 to 2.3 eV too high. Nine of the alloy channels weren't compared, SiGe among them. The channel's gap, which the barrier for electrons subtracts, is unchecked, as are the density, the permittivity and the bonds.", "properties": {}}, "caveats": ["The potential feels no long-range field, and it sets where the ions near the interface end up, and so the interface's dipole. Melting eight pairs again in r²SCAN moved their mean barriers by up to 0.7 eV, and the standard errors leave that out.", "A stack has a gap if r²SCAN gives it over 0.3 eV at its one k-point. The others are averaged in, and the mean is unsound if they are the majority.", "By our own rule, a cell is partly crystallised if its cations' strongest Bragg peak is over half a perfect crystal's. Glassy ones have 0.15 to 0.4 of it, and some lie between.", "The hybrid's gaps of these glasses can miss those of real films by about 2 eV either way. Silica's is 9.9 eV against a measured 8.9 (Afanas'ev and Stesmans, 2000)."], "this_stack": {"electron_barrier_ev": 2.013, "hole_barrier_ev": 5.214, "r2scan_gap_at_one_k_point_ev": 1.006}, "mean_of_all_stacks": {"electron_barrier_ev": 3.12, "hole_barrier_ev": 4.104, "percent_with_a_gap": 50.0}, "partly_crystallised": false, "strongest_bragg_peak_of_the_cations": 0.146, "mean_atom_of_the_channel_faces": {"bonds_to_insulator_anions": 1.812, "bonds_to_insulator_cations": 0.125, "bonds_along_the_face": 0.0, "share_with_under_four_bonds": 0.188}, "largest_force_left_ev_angstrom": 0.038, "quench_ps": 13.8, "structure_from_learned_potential": {"lattice_angstrom": [[12.272, 0.0, 0.0], [0.0, 12.272, 0.0], [0.0, 0.0, 36.055]], "sites_fractional": [["Ga", 0.9902, 0.9733, 0.4304], ["Ga", 0.2751, 0.2761, 0.4219], ["Ga", 0.027, 0.5176, 0.4339], ["Ga", 0.2594, 0.8056, 0.4353], ["Ga", 0.4854, 0.9691, 0.4237], ["Ga", 0.7429, 0.2038, 0.4209], ["Ga", 0.4649, 0.4766, 0.4045], ["Ga", 0.8077, 0.7647, 0.4303], ["Sb", 0.1231, 0.3798, 0.3852], ["Sb", 0.3797, 0.1221, 0.3834], ["Sb", 0.127, 0.8773, 0.383], ["Sb", 0.3607, 0.6465, 0.3842], ["Sb", 0.6292, 0.3606, 0.3806], ["Sb", 0.8925, 0.1159, 0.3818], ["Sb", 0.6404, 0.8653, 0.3873], ["Sb", 0.8865, 0.6162, 0.3849], ["Ga", 0.0031, 0.2533, 0.3407], ["Ga", 0.2497, 0.0017, 0.3406], ["Ga", 0.0014, 0.7473, 0.3412], ["Ga", 0.2516, 0.5045, 0.3417], ["Ga", 0.4974, 0.2467, 0.3386], ["Ga", 0.7509, 0.9971, 0.3423], ["Ga", 0.5051, 0.7527, 0.3427], ["Ga", 0.7513, 0.4998, 0.3414], ["Sb", 0.125, 0.125, 0.2978], ["Sb", 0.375, 0.375, 0.2978], ["Sb", 0.125, 0.625, 0.2978], ["Sb", 0.375, 0.875, 0.2978], ["Sb", 0.625, 0.125, 0.2978], ["Sb", 0.875, 0.375, 0.2978], ["Sb", 0.625, 0.625, 0.2978], ["Sb", 0.875, 0.875, 0.2978], ["Ga", 0.0, 0.0, 0.2553], ["Ga", 0.25, 0.25, 0.2553], ["Ga", 0.0, 0.5, 0.2553], ["Ga", 0.25, 0.75, 0.2553], ["Ga", 0.5, 0.0, 0.2553], ["Ga", 0.75, 0.25, 0.2553], ["Ga", 0.5, 0.5, 0.2553], ["Ga", 0.75, 0.75, 0.2553], ["Sb", 0.125, 0.375, 0.2127], ["Sb", 0.375, 0.125, 0.2127], ["Sb", 0.125, 0.875, 0.2127], ["Sb", 0.375, 0.625, 0.2127], ["Sb", 0.625, 0.375, 0.2127], ["Sb", 0.875, 0.125, 0.2127], ["Sb", 0.625, 0.875, 0.2127], ["Sb", 0.875, 0.625, 0.2127], ["Ga", 0.0, 0.25, 0.1702], ["Ga", 0.25, 0.0, 0.1702], ["Ga", 0.0, 0.75, 0.1702], ["Ga", 0.25, 0.5, 0.1702], ["Ga", 0.5, 0.25, 0.1702], ["Ga", 0.75, 0.0, 0.1702], ["Ga", 0.5, 0.75, 0.1702], ["Ga", 0.75, 0.5, 0.1702], ["Sb", 0.125, 0.125, 0.1276], ["Sb", 0.375, 0.375, 0.1276], ["Sb", 0.125, 0.625, 0.1276], ["Sb", 0.375, 0.875, 0.1276], ["Sb", 0.625, 0.125, 0.1276], ["Sb", 0.875, 0.375, 0.1276], ["Sb", 0.625, 0.625, 0.1276], ["Sb", 0.875, 0.875, 0.1276], ["Ga", 0.0041, 0.0035, 0.0827], ["Ga", 0.2484, 0.2473, 0.0824], ["Ga", 0.006, 0.4944, 0.0856], ["Ga", 0.2483, 0.7522, 0.0849], ["Ga", 0.4961, 0.0032, 0.0859], ["Ga", 0.7482, 0.2536, 0.0844], ["Ga", 0.494, 0.5043, 0.0839], ["Ga", 0.7471, 0.7539, 0.0872], ["Sb", 0.1276, 0.3783, 0.0379], ["Sb", 0.3776, 0.1205, 0.0398], ["Sb", 0.1465, 0.8916, 0.0424], ["Sb", 0.3706, 0.6314, 0.0407], ["Sb", 0.6139, 0.3707, 0.0415], ["Sb", 0.8742, 0.1363, 0.039], ["Sb", 0.6186, 0.8755, 0.0456], ["Sb", 0.8845, 0.6354, 0.0489], ["Ga", 0.9583, 0.3019, 0.9957], ["Ga", 0.2933, 0.979, 0.9889], ["Ga", 0.0002, 0.7779, 0.0092], ["Ga", 0.2636, 0.5001, 0.9943], ["Ga", 0.5214, 0.2163, 0.9957], ["Ga", 0.7185, 0.0229, 0.0061], ["Ga", 0.4787, 0.7775, 0.9996], ["Ga", 0.741, 0.5193, 0.0145], ["O", 0.2525, 0.2758, 0.9423], ["Si", 0.3749, 0.3337, 0.9397], ["O", 0.1604, 0.6363, 0.6468], ["O", 0.2716, 0.0033, 0.4898], ["N", 0.7592, 0.0735, 0.8158], ["O", 0.8274, 0.7876, 0.5341], ["Si", 0.9891, 0.3622, 0.5089], ["Si", 0.0107, 0.0568, 0.9028], ["O", 0.2854, 0.284, 0.681], ["O", 0.5133, 0.3907, 0.6826], ["Ga", 0.9786, 0.3609, 0.5845], ["O", 0.1217, 0.6203, 0.4524], ["N", 0.519, 0.2817, 0.4801], ["Si", 0.9036, 0.949, 0.6699], ["O", 0.0469, 0.6921, 0.7925], ["O", 0.1561, 0.5303, 0.9623], ["O", 0.6731, 0.4107, 0.5126], ["O", 0.7451, 0.9639, 0.9572], ["Si", 0.5304, 0.846, 0.7397], ["Si", 0.8724, 0.9208, 0.9545], ["N", 0.7866, 0.3105, 0.8112], ["Si", 0.1322, 0.9099, 0.7566], ["O", 0.3501, 0.5078, 0.6494], ["Si", 0.6264, 0.3997, 0.6117], ["O", 0.5606, 0.6632, 0.657], ["N", 0.3966, 0.8753, 0.9713], ["O", 0.0178, 0.017, 0.6609], ["O", 0.8803, 0.8235, 0.9244], ["O", 0.9179, 0.6884, 0.7293], ["Si", 0.8096, 0.7965, 0.8885], ["O", 0.7558, 0.5422, 0.9662], ["N", 0.0554, 0.0245, 0.4765], ["O", 0.2231, 0.8668, 0.7263], ["Ga", 0.6386, 0.0564, 0.9308], ["O", 0.6895, 0.4537, 0.6491], ["Si", 0.8019, 0.1918, 0.7923], ["O", 0.0603, 0.7242, 0.968], ["Si", 0.1451, 0.3042, 0.68], ["O", 0.5968, 0.8598, 0.6363], ["O", 0.7689, 0.9051, 0.8677], ["Ga", 0.8764, 0.4735, 0.6449], ["O", 0.621, 0.0627, 0.621], ["O", 0.1333, 0.0583, 0.6041], ["Si", 0.7128, 0.8524, 0.5357], ["O", 0.608, 0.7513, 0.7234], ["Si", 0.6559, 0.2958, 0.4905], ["O", 0.4936, 0.0944, 0.7866], ["O", 0.879, 0.3674, 0.9595], ["Si", 0.8648, 0.6792, 0.511], ["O", 0.6337, 0.1617, 0.685], ["O", 0.5761, 0.6976, 0.97], ["Ga", 0.3033, 0.6595, 0.6527], ["Ga", 0.0385, 0.3037, 0.7619], ["O", 0.6165, 0.7642, 0.5265], ["O", 0.9865, 0.453, 0.4778], ["O", 0.7041, 0.9099, 0.5763], ["O", 0.5767, 0.574, 0.9054], ["Si", 0.3416, 0.1525, 0.6798], ["O", 0.4217, 0.7965, 0.7627], ["Si", 0.1201, 0.0897, 0.6468], ["Si", 0.5764, 0.6936, 0.9261], ["O", 0.3854, 0.7705, 0.6381], ["O", 0.4307, 0.6387, 0.5241], ["O", 0.3959, 0.3658, 0.8966], ["O", 0.2101, 0.7135, 0.844], ["Si", 0.6955, 0.5798, 0.8857], ["N", 0.3986, 0.8578, 0.4452], ["O", 0.4237, 0.8527, 0.5363], ["O", 0.9368, 0.8196, 0.6718], ["O", 0.3842, 0.1167, 0.7199], ["Si", 0.7895, 0.0399, 0.8612], ["Si", 0.9497, 0.7436, 0.7679], ["O", 0.3254, 0.5602, 0.5804], ["N", 0.3162, 0.4738, 0.7369], ["O", 0.1445, 0.9586, 0.5417], ["Si", 0.1835, 0.6078, 0.8691], ["O", 0.712, 0.4373, 0.5803], ["O", 0.4912, 0.0406, 0.4757], ["O", 0.1217, 0.429, 0.6681], ["O", 0.5151, 0.9895, 0.9184], ["O", 0.153, 0.3627, 0.7923], ["O", 0.0021, 0.2428, 0.4899], ["O", 0.3651, 0.4325, 0.824], ["O", 0.6098, 0.2719, 0.6204], ["O", 0.6431, 0.5496, 0.7117], ["O", 0.0707, 0.1719, 0.9151], ["Ga", 0.22, 0.3374, 0.5554], ["Si", 0.3208, 0.5713, 0.535], ["N", 0.1692, 0.8121, 0.4811], ["N", 0.6544, 0.1648, 0.5119], ["O", 0.105, 0.9673, 0.891], ["Si", 0.768, 0.4526, 0.5398], ["O", 0.6128, 0.924, 0.7602], ["O", 0.8738, 0.7106, 0.8628], ["O", 0.8532, 0.0911, 0.4938], ["O", 0.8068, 0.6754, 0.4713], ["O", 0.1129, 0.5282, 0.8418], ["N", 0.9533, 0.5849, 0.6668], ["O", 0.4228, 0.1499, 0.5313], ["Ga", 0.9612, 0.053, 0.7432], ["Ga", 0.3737, 0.419, 0.6936], ["O", 0.4422, 0.1597, 0.6506], ["O", 0.0016, 0.8644, 0.7562], ["O", 0.8397, 0.7286, 0.793], ["O", 0.8871, 0.8792, 0.444], ["O", 0.0999, 0.2212, 0.6486], ["Si", 0.1191, 0.0749, 0.561], ["O", 0.2095, 0.6256, 0.5205], ["Si", 0.7262, 0.0657, 0.4881], ["O", 0.4429, 0.8796, 0.7049], ["O", 0.3636, 0.4048, 0.4345], ["O", 0.2764, 0.2558, 0.4754], ["N", 0.2232, 0.0446, 0.9494], ["Si", 0.3746, 0.4621, 0.6063], ["O", 0.7182, 0.1607, 0.7542], ["Si", 0.8937, 0.7005, 0.6856], ["Si", 0.2315, 0.9915, 0.9043], ["O", 0.9988, 0.6808, 0.5109], ["O", 0.7067, 0.7143, 0.9053], ["O", 0.2032, 0.351, 0.8635], ["O", 0.3723, 0.4314, 0.9696], ["O", 0.7001, 0.9454, 0.5042], ["Si", 0.6439, 0.6684, 0.6919], ["O", 0.877, 0.5268, 0.8202], ["Si", 0.8254, 0.6427, 0.8271], ["O", 0.3233, 0.4387, 0.5214], ["O", 0.8978, 0.8811, 0.9957], ["O", 0.8007, 0.9573, 0.6411], ["Si", 0.1711, 0.7296, 0.8024], ["Ga", 0.392, 0.3599, 0.4828], ["O", 0.8746, 0.3684, 0.5358], ["O", 0.9893, 0.3533, 0.8365], ["Si", 0.4954, 0.744, 0.5431], ["Ga", 0.4036, 0.9165, 0.4922], ["Si", 0.0739, 0.616, 0.9441], ["Si", 0.5188, 0.1527, 0.5006], ["Si", 0.6337, 0.4348, 0.6909], ["O", 0.3234, 0.9, 0.8992], ["O", 0.0974, 0.2653, 0.7188], ["O", 0.9568, 0.5564, 0.9372], ["N", 0.0773, 0.3766, 0.5469], ["O", 0.506, 0.4493, 0.6024], ["Ga", 0.3073, 0.3852, 0.7807], ["O", 0.4706, 0.25, 0.9506], ["O", 0.7014, 0.6111, 0.8423], ["Ga", 0.633, 0.0457, 0.7868], ["Si", 0.5144, 0.758, 0.6291], ["O", 0.3386, 0.2448, 0.774], ["Si", 0.6481, 0.2299, 0.7233], ["O", 0.9298, 0.1736, 0.7713], ["O", 0.7494, 0.3, 0.4593], ["O", 0.8683, 0.0012, 0.7096], ["O", 0.716, 0.1019, 0.8917], ["O", 0.765, 0.6938, 0.6764], ["O", 0.1803, 0.8605, 0.7948], ["Si", 0.0908, 0.5592, 0.6742], ["Si", 0.9779, 0.1159, 0.5009], ["O", 0.7056, 0.3453, 0.7129], ["O", 0.5185, 0.7177, 0.5865], ["Si", 0.8875, 0.3983, 0.8087], ["O", 0.1159, 0.6526, 0.9035], ["Si", 0.344, 0.8129, 0.7257], ["Si", 0.8485, 0.4854, 0.9409], ["Si", 0.2504, 0.5937, 0.7355], ["O", 0.8181, 0.5727, 0.5348], ["O", 0.3045, 0.3542, 0.5962], ["Si", 0.4331, 0.8896, 0.9253], ["Si", 0.1503, 0.9408, 0.4965], ["O", 0.6948, 0.0769, 0.4443], ["Si", 0.3195, 0.4208, 0.8655], ["O", 0.2456, 0.6566, 0.7744], ["O", 0.9486, 0.0195, 0.9407], ["O", 0.2587, 0.114, 0.8871], ["O", 0.2046, 0.1747, 0.5476], ["Si", 0.4355, 0.1751, 0.7578], ["Si", 0.5753, 0.1645, 0.6444], ["Ga", 0.2933, 0.1407, 0.5073], ["O", 0.3187, 0.6857, 0.7075], ["O", 0.0002, 0.1118, 0.5462], ["O", 0.4929, 0.7791, 0.9091], ["O", 0.7858, 0.4938, 0.8997], ["O", 0.5314, 0.2557, 0.7417], ["O", 0.6298, 0.1208, 0.9787], ["Si", 0.112, 0.3973, 0.835], ["O", 0.9198, 0.0636, 0.8699], ["O", 0.9411, 0.4084, 0.767], ["Si", 0.203, 0.1663, 0.9251], ["O", 0.1297, 0.5872, 0.7166], ["Si", 0.1198, 0.6843, 0.4918], ["Si", 0.6837, 0.9469, 0.6188], ["O", 0.2384, 0.0767, 0.6675], ["O", 0.1065, 0.0364, 0.75], ["O", 0.2907, 0.5423, 0.8818], ["N", 0.8998, 0.3451, 0.6246]]}, "structure_after_r2scan": {"lattice_angstrom": [[12.272, 0.0, 0.0], [0.0, 12.272, 0.0], [0.0, 0.0, 36.055]], "sites_fractional": [["Ga", 0.9916, 0.9731, 0.4296], ["Ga", 0.2767, 0.2751, 0.4208], ["Ga", 0.028, 0.5166, 0.4332], ["Ga", 0.2642, 0.8025, 0.4338], ["Ga", 0.4888, 0.9694, 0.4227], ["Ga", 0.7442, 0.2057, 0.4204], ["Ga", 0.4701, 0.4757, 0.4045], ["Ga", 0.8091, 0.7651, 0.4296], ["Sb", 0.1249, 0.3802, 0.3852], ["Sb", 0.3818, 0.1219, 0.3836], ["Sb", 0.129, 0.8768, 0.3832], ["Sb", 0.3646, 0.645, 0.3845], ["Sb", 0.6316, 0.3595, 0.3804], ["Sb", 0.8949, 0.1167, 0.3823], ["Sb", 0.6436, 0.8662, 0.3874], ["Sb", 0.8886, 0.6163, 0.3852], ["Ga", 0.004, 0.2535, 0.3405], ["Ga", 0.25, 0.0024, 0.3405], ["Ga", 0.0026, 0.7477, 0.3412], ["Ga", 0.2527, 0.5047, 0.3414], ["Ga", 0.4977, 0.2473, 0.3383], ["Ga", 0.7528, 0.999, 0.3421], ["Ga", 0.5074, 0.7547, 0.3424], ["Ga", 0.7531, 0.501, 0.3412], ["Sb", 0.125, 0.125, 0.2978], ["Sb", 0.375, 0.375, 0.2978], ["Sb", 0.125, 0.625, 0.2978], ["Sb", 0.375, 0.875, 0.2978], ["Sb", 0.625, 0.125, 0.2978], ["Sb", 0.875, 0.375, 0.2978], ["Sb", 0.625, 0.625, 0.2978], ["Sb", 0.875, 0.875, 0.2978], ["Ga", 0.0, 0.0, 0.2553], ["Ga", 0.25, 0.25, 0.2553], ["Ga", 0.0, 0.5, 0.2553], ["Ga", 0.25, 0.75, 0.2553], ["Ga", 0.5, 0.0, 0.2553], ["Ga", 0.75, 0.25, 0.2553], ["Ga", 0.5, 0.5, 0.2553], ["Ga", 0.75, 0.75, 0.2553], ["Sb", 0.125, 0.375, 0.2127], ["Sb", 0.375, 0.125, 0.2127], ["Sb", 0.125, 0.875, 0.2127], ["Sb", 0.375, 0.625, 0.2127], ["Sb", 0.625, 0.375, 0.2127], ["Sb", 0.875, 0.125, 0.2127], ["Sb", 0.625, 0.875, 0.2127], ["Sb", 0.875, 0.625, 0.2127], ["Ga", 0.0, 0.25, 0.1702], ["Ga", 0.25, 0.0, 0.1702], ["Ga", 0.0, 0.75, 0.1702], ["Ga", 0.25, 0.5, 0.1702], ["Ga", 0.5, 0.25, 0.1702], ["Ga", 0.75, 0.0, 0.1702], ["Ga", 0.5, 0.75, 0.1702], ["Ga", 0.75, 0.5, 0.1702], ["Sb", 0.125, 0.125, 0.1276], ["Sb", 0.375, 0.375, 0.1276], ["Sb", 0.125, 0.625, 0.1276], ["Sb", 0.375, 0.875, 0.1276], ["Sb", 0.625, 0.125, 0.1276], ["Sb", 0.875, 0.375, 0.1276], ["Sb", 0.625, 0.625, 0.1276], ["Sb", 0.875, 0.875, 0.1276], ["Ga", 0.002, 0.0051, 0.0828], ["Ga", 0.2472, 0.247, 0.0825], ["Ga", 0.0033, 0.4961, 0.0855], ["Ga", 0.2473, 0.7524, 0.0853], ["Ga", 0.4947, 0.0038, 0.0861], ["Ga", 0.7473, 0.2544, 0.0844], ["Ga", 0.4909, 0.5054, 0.084], ["Ga", 0.7467, 0.7542, 0.0868], ["Sb", 0.121, 0.3755, 0.0377], ["Sb", 0.3718, 0.1168, 0.0396], ["Sb", 0.1409, 0.8891, 0.0424], ["Sb", 0.364, 0.6286, 0.0402], ["Sb", 0.6081, 0.3677, 0.0417], ["Sb", 0.8692, 0.1349, 0.0376], ["Sb", 0.6131, 0.8729, 0.0453], ["Sb", 0.8806, 0.6333, 0.0472], ["Ga", 0.9521, 0.2994, 0.9952], ["Ga", 0.2829, 0.974, 0.9899], ["Ga", 0.9954, 0.7755, 0.0084], ["Ga", 0.2503, 0.498, 0.9946], ["Ga", 0.5144, 0.2165, 0.9964], ["Ga", 0.71, 0.0225, 0.0065], ["Ga", 0.471, 0.7749, 0.9999], ["Ga", 0.7325, 0.5172, 0.0149], ["O", 0.2412, 0.2735, 0.943], ["Si", 0.3634, 0.3317, 0.9408], ["O", 0.1576, 0.6284, 0.6463], ["O", 0.2742, 0.0023, 0.4883], ["N", 0.7516, 0.07, 0.8159], ["O", 0.8274, 0.7864, 0.5343], ["Si", 0.9907, 0.3616, 0.508], ["Si", 0.9997, 0.0544, 0.9038], ["O", 0.2824, 0.279, 0.6812], ["O", 0.5103, 0.3893, 0.6829], ["Ga", 0.9793, 0.3616, 0.5829], ["O", 0.1227, 0.6183, 0.4524], ["N", 0.5212, 0.2825, 0.4804], ["Si", 0.9025, 0.9438, 0.6684], ["O", 0.041, 0.6913, 0.7914], ["O", 0.1452, 0.5313, 0.9617], ["O", 0.6754, 0.4098, 0.5129], ["O", 0.7341, 0.9592, 0.9576], ["Si", 0.5243, 0.8438, 0.738], ["Si", 0.8616, 0.9173, 0.9551], ["N", 0.7796, 0.3075, 0.8088], ["Si", 0.1276, 0.9059, 0.756], ["O", 0.348, 0.502, 0.6489], ["Si", 0.6271, 0.397, 0.6115], ["O", 0.5588, 0.6587, 0.6557], ["N", 0.3861, 0.8706, 0.9715], ["O", 0.017, 0.0093, 0.6582], ["O", 0.871, 0.8216, 0.9242], ["O", 0.9107, 0.6881, 0.7292], ["Si", 0.8011, 0.7936, 0.8885], ["O", 0.7393, 0.5326, 0.9659], ["N", 0.0576, 0.0237, 0.4761], ["O", 0.2165, 0.8592, 0.7256], ["Ga", 0.6278, 0.0521, 0.9315], ["O", 0.6895, 0.4487, 0.6495], ["Si", 0.7954, 0.1864, 0.792], ["O", 0.0575, 0.7299, 0.9661], ["Si", 0.1417, 0.2985, 0.6809], ["O", 0.5931, 0.8564, 0.6357], ["O", 0.7605, 0.9007, 0.8669], ["Ga", 0.8741, 0.4694, 0.6446], ["O", 0.6198, 0.0596, 0.621], ["O", 0.1362, 0.0612, 0.6029], ["Si", 0.7126, 0.8508, 0.5348], ["O", 0.6035, 0.7506, 0.7215], ["Si", 0.658, 0.2953, 0.4903], ["O", 0.4867, 0.0911, 0.7865], ["O", 0.8745, 0.3659, 0.9587], ["Si", 0.8664, 0.679, 0.5107], ["O", 0.6305, 0.1596, 0.6849], ["O", 0.5676, 0.6949, 0.9696], ["Ga", 0.3001, 0.6526, 0.6515], ["Ga", 0.0322, 0.2953, 0.7626], ["O", 0.6171, 0.7618, 0.5254], ["O", 0.9853, 0.453, 0.4774], ["O", 0.7001, 0.9075, 0.5756], ["O", 0.568, 0.5719, 0.9047], ["Si", 0.3396, 0.1482, 0.6792], ["O", 0.4174, 0.7927, 0.7614], ["Si", 0.1187, 0.0855, 0.6458], ["Si", 0.5657, 0.691, 0.926], ["O", 0.3824, 0.7633, 0.6371], ["O", 0.4311, 0.6368, 0.5235], ["O", 0.3839, 0.3622, 0.8973], ["O", 0.2014, 0.7105, 0.8439], ["Si", 0.6876, 0.578, 0.8858], ["N", 0.4033, 0.8567, 0.4439], ["O", 0.425, 0.8518, 0.5353], ["O", 0.9355, 0.8144, 0.6711], ["O", 0.3826, 0.1114, 0.7191], ["Si", 0.7799, 0.036, 0.8617], ["Si", 0.9418, 0.7426, 0.768], ["O", 0.3267, 0.558, 0.5802], ["N", 0.3105, 0.469, 0.7369], ["O", 0.1486, 0.9586, 0.5409], ["Si", 0.172, 0.6041, 0.8685], ["O", 0.7134, 0.4363, 0.5806], ["O", 0.4922, 0.0415, 0.4754], ["O", 0.1184, 0.4234, 0.669], ["O", 0.5048, 0.985, 0.9184], ["O", 0.1457, 0.3551, 0.7926], ["O", 0.0025, 0.2423, 0.489], ["O", 0.3543, 0.4261, 0.8247], ["O", 0.6094, 0.2691, 0.6201], ["O", 0.6406, 0.5477, 0.7113], ["O", 0.0594, 0.1694, 0.9161], ["Ga", 0.2227, 0.3358, 0.5534], ["Si", 0.3211, 0.5699, 0.5346], ["N", 0.1727, 0.8109, 0.4805], ["N", 0.6564, 0.1639, 0.5112], ["O", 0.0937, 0.9646, 0.8919], ["Si", 0.7701, 0.4521, 0.5399], ["O", 0.6049, 0.9253, 0.7577], ["O", 0.8648, 0.707, 0.8627], ["O", 0.8552, 0.0901, 0.4933], ["O", 0.8089, 0.676, 0.4711], ["O", 0.1072, 0.5257, 0.839], ["N", 0.9502, 0.5802, 0.6672], ["O", 0.4242, 0.1507, 0.5311], ["Ga", 0.9565, 0.044, 0.7434], ["Ga", 0.3697, 0.4146, 0.6937], ["O", 0.4404, 0.1575, 0.6501], ["O", 0.994, 0.8649, 0.7566], ["O", 0.8322, 0.7285, 0.7931], ["O", 0.8877, 0.8799, 0.4438], ["O", 0.0957, 0.2159, 0.6497], ["Si", 0.1221, 0.0749, 0.5597], ["O", 0.21, 0.6246, 0.5206], ["Si", 0.7283, 0.065, 0.4874], ["O", 0.4353, 0.8753, 0.7034], ["O", 0.3655, 0.404, 0.4331], ["O", 0.2793, 0.255, 0.4747], ["N", 0.2136, 0.0422, 0.9502], ["Si", 0.3749, 0.4584, 0.6057], ["O", 0.7127, 0.1552, 0.7538], ["Si", 0.8905, 0.6966, 0.6852], ["Si", 0.2203, 0.9889, 0.9054], ["O", 0.0004, 0.6816, 0.5109], ["O", 0.6972, 0.7126, 0.9048], ["O", 0.1906, 0.349, 0.8643], ["O", 0.3601, 0.4319, 0.9694], ["O", 0.7016, 0.9445, 0.5036], ["Si", 0.6408, 0.6656, 0.6909], ["O", 0.8672, 0.5257, 0.8171], ["Si", 0.8161, 0.6402, 0.8269], ["O", 0.3241, 0.4378, 0.5208], ["O", 0.8893, 0.8762, 0.9958], ["O", 0.7984, 0.9504, 0.64], ["Si", 0.1652, 0.7266, 0.8021], ["Ga", 0.3935, 0.3597, 0.4813], ["O", 0.8769, 0.3679, 0.5361], ["O", 0.9794, 0.3528, 0.8358], ["Si", 0.4956, 0.7428, 0.542], ["Ga", 0.4058, 0.9153, 0.4908], ["Si", 0.0623, 0.6172, 0.9441], ["Si", 0.5206, 0.1529, 0.5004], ["Si", 0.6311, 0.432, 0.6912], ["O", 0.3118, 0.8975, 0.8997], ["O", 0.0951, 0.2606, 0.7197], ["O", 0.9413, 0.5633, 0.9408], ["N", 0.0796, 0.375, 0.5459], ["O", 0.5067, 0.4468, 0.6024], ["Ga", 0.2993, 0.3801, 0.781], ["O", 0.4592, 0.2484, 0.9516], ["O", 0.6929, 0.6082, 0.842], ["Ga", 0.6255, 0.0416, 0.7874], ["Si", 0.5117, 0.7539, 0.628], ["O", 0.3317, 0.2411, 0.7721], ["Si", 0.6436, 0.2264, 0.7234], ["O", 0.9241, 0.1648, 0.7715], ["O", 0.7521, 0.3003, 0.4595], ["O", 0.8677, 0.9983, 0.7077], ["O", 0.7036, 0.0958, 0.8916], ["O", 0.762, 0.6901, 0.6753], ["O", 0.1758, 0.8572, 0.7941], ["Si", 0.0875, 0.5537, 0.6743], ["Si", 0.98, 0.115, 0.5001], ["O", 0.7013, 0.342, 0.7136], ["O", 0.5178, 0.7155, 0.5854], ["Si", 0.8798, 0.3962, 0.8071], ["O", 0.0974, 0.6439, 0.9017], ["Si", 0.3384, 0.8072, 0.7247], ["Si", 0.838, 0.4841, 0.9416], ["Si", 0.246, 0.5896, 0.7354], ["O", 0.82, 0.5721, 0.5347], ["O", 0.3061, 0.3509, 0.5948], ["Si", 0.422, 0.886, 0.9258], ["Si", 0.1532, 0.9397, 0.4955], ["O", 0.6976, 0.0771, 0.4437], ["Si", 0.3081, 0.4171, 0.8664], ["O", 0.2404, 0.654, 0.7741], ["O", 0.9363, 0.0172, 0.9413], ["O", 0.2462, 0.1116, 0.8879], ["O", 0.2069, 0.1746, 0.546], ["Si", 0.4303, 0.1712, 0.7573], ["Si", 0.5737, 0.1618, 0.644], ["Ga", 0.2967, 0.139, 0.506], ["O", 0.3148, 0.68, 0.7069], ["O", 0.0027, 0.1114, 0.5455], ["O", 0.4812, 0.7752, 0.9088], ["O", 0.7796, 0.494, 0.8995], ["O", 0.5265, 0.252, 0.7415], ["O", 0.6202, 0.1186, 0.9787], ["Si", 0.103, 0.3943, 0.8347], ["O", 0.9096, 0.0613, 0.8704], ["O", 0.9367, 0.4026, 0.7657], ["Si", 0.1918, 0.1635, 0.9263], ["O", 0.1257, 0.5846, 0.7164], ["Si", 0.1213, 0.6841, 0.4913], ["Si", 0.6807, 0.9428, 0.6181], ["O", 0.2374, 0.0718, 0.6665], ["O", 0.1034, 0.032, 0.7485], ["O", 0.2794, 0.5397, 0.8817], ["N", 0.9012, 0.3445, 0.6231]]}, "definitions": "The barrier for holes is the channel's valence edge less the insulator's, and that for electrons is the insulator's conduction edge less the channel's. By our own rule, the glass's valence edge passes over one filled level for every 20 anions, which in oxides usually puts it 0.2 to 0.7 eV under the highest, and with nitrogen can put it further. Its conduction edge passes over up to as many empty levels that are spread over fewer than ten atoms.", "run_times": ["r²SCAN and HSE06 on the channel's crystal in our DFT code (8 atoms): 64 s on 16 vCPUs (AMD EPYC).", "melt, quench and vibrations of the glass with PET-MAD, 6 runs (118 atoms): 3,017 to 3,439 s each on 4 vCPUs (AMD EPYC).", "r²SCAN relaxation of the glass in our DFT code, 6 runs (118 atoms): 112 to 218 s each on 16 vCPUs (AMD EPYC).", "levels of the glass in our DFT code, once with HSE06 and twice with dielectric-dependent PBE0, 6 runs (118 atoms): 243 to 452 s each on 16 vCPUs (AMD EPYC, Intel Xeon).", "melt and quench of the insulator on the channel with PET-MAD, 10 runs (282 atoms): 706 to 1,821 s each on 16 vCPUs (AMD EPYC, Intel Xeon).", "r²SCAN relaxation of the stack in our DFT code, 10 runs (282 atoms): 394 to 677 s each on 16 vCPUs (AMD EPYC, Intel Xeon)."]}